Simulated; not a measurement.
{"material": "Rh₂Si on diamond(001)", "family": "contacts to diamond", "design": {"semiconductor": "diamond", "face": "(001)", "contact": "Rh2Si", "termination": null}, "name": "Rh₂Si on diamond(001)", "semiconductor": "diamond", "semiconductor_face": "(001)", "contact": "Rh2Si", "contact_structure": "Co₂Si type", "contact_space_group": "Pnma", "spin": "none, so any magnetic order is left out", "terminating_element": null, "segregated_element": null, "method": "Periodic cells of alternating semiconductor and contact, each with two interfaces and its own orientation of the contact, which takes the strain. The learned potential PET-MAD chose each cell's endings and arrangement. Our DFT code then relaxed all but the semiconductor's middle in r²SCAN (PAW, 480 eV). A barrier joins r²SCAN's Fermi level to the bulk's HSE06 band edges through the electrostatic potential in that middle, with spin–orbit coupling in the valence edge. It and the interface energy are means of the cell's two interfaces. The interface energy is against the bulk semiconductor and the strained contact, whose strain energy is the learned potential's, at the chemical potentials given, which are in the middle of any range that is left free, and against the pure element for any added atoms. That with no reservoir has each cell at the potentials that favour it least, of those that the two crystals allow. A relaxation has settled once its forces are under 0.12 eV/Å and the next step promises under 0.03 eV, or once they are under 0.35 eV/Å and two steps have gained under 0.03 eV.", "check_against_measurements": {"summary": "This method failed its comparison with measurements on such contacts. Against published hole barriers of 38 contacts on bare or terminated diamond, it was 0.62 eV off (root mean square), and 0.31 eV too high on average. The difference between two contacts or terminations was 0.66 eV off, which ties with the 0.67 eV of predicting none. Compounds and interface energies are unchecked. That comparison came before terminated faces were made to keep their order, and a rerun of most of those cases was no better. The calculated gap is 5.30 eV, against a measured 5.47 (as quoted by Baumann and Nemanich, Journal of Applied Physics 83, 2072, 1998). So these values are this method's, and aren't known to be a real contact's.", "properties": {}}, "notes": ["with one cell, the barrier is that of the arrangement found, and another search could give a different one", "every interface is clean and at 0 K; the search lets the outer 3 to 4 Å of each crystal mix, which for a reactive metal can take up most or all of the contact, as that may be only 11 Å thick", "the search is short and can miss the lowest arrangement, and the barriers have no image lowering or band bending", "the k-mesh is shifted to leave out the zone's centre, so states at a band's very edge aren't sampled; a negative barrier means that the Fermi level lies in the band, and its size is rough", "VASP supplied the band edges' small steps from the k-mesh to the true extrema, and the spin–orbit shift"], "electron_barrier_eV": 4.48, "hole_barrier_eV": 0.81, "hse06_band_gap_eV": 5.3, "interface_energy_J_per_m2": 4.37, "interface_energy_with_no_reservoir_J_per_m2": 5.0, "values_are": "means over the cells", "cells_without_a_result": 0, "barrier_standard_error_eV": 0.14, "barrier_standard_error_is": "from the 0.14 eV by which such a contact's cells usually scatter", "chemical_potentials_against_the_elements_eV": {"C": 0.0, "Rh": -0.56, "Si": -1.12}, "cells": [{"contact_face": "(100)", "contact_strains_percent": [2.6, -3.7], "area_angstrom2": 57.1, "formula": "C182Rh40Si24", "electron_barrier_eV": 4.48, "hole_barrier_eV": 0.81, "interface_energy_J_per_m2": 4.37, "k_mesh": [4, 4, 1], "largest_force_eV_per_angstrom": 0.311, "relaxation_settled": true, "thickest_mixed_layer_angstrom": 0.0, "contact_atoms": 64, "contact_atoms_over_3.6_angstrom_from_the_semiconductors": 44, "structure_from_the_learned_potential": {"lattice_angstrom": [[7.553, 0.0, 0.0], [0.0, 7.553, 0.0], [-1.032, -0.041, 33.672]], "species": ["Si", "Si", "Si", "Si", "Rh", "Rh", "Rh", "Rh", "Rh", "Rh", "Si", "Si", "Si", "Rh", "Rh", "Si", "C", "C", "C", "C", "C", "C", "C", "C", "C", "C", "C", "C", "C", "C", "C", "C", "C", "C", "C", "C", "C", "C", "C", "C", "C", "C", "C", "C", "C", "C", "C", "C", "C", "C", "C", "C", "C", "C", "C", "C", "C", "C", "C", "C", "C", "C", "C", "C", "C", "C", "C", "C", "C", "C", "C", "C", "C", "C", "C", "C", "C", "C", "C", "C", "C", "C", "C", "C", "C", "C", "C", "C", "C", "C", "C", "C", "C", "C", "C", "C", "C", "C", "C", "C", "C", "C", "C", "C", "C", "C", "C", "C", "C", "C", "C", "C", "C", "C", "C", "C", "C", "C", "C", "C", "C", "C", "C", "C", "C", "C", "C", "C", "C", "C", "C", "C", "C", "C", "C", "C", "C", "C", "C", "C", "C", "C", "C", "C", "C", "C", "C", "C", "C", "C", "C", "C", "C", "C", "C", "C", "C", "C", "C", "C", "C", "C", "C", "C", "C", "C", "C", "C", "C", "C", "C", "C", "C", "C", "C", "C", "C", "C", "C", "C", "C", "C", "C", "C", "C", "C", "C", "C", "C", "C", "C", "C", "C", "C", "C", "C", "C", "C", "Si", "Rh", "Rh", "Si", "Si", "Si", "Rh", "Rh", "Rh", "Rh", "Rh", "Rh", "Si", "Si", "Si", "Si", "Rh", "Rh", "Rh", "Rh", "Rh", "Rh", "Rh", "Rh", "Si", "Si", "Si", "Si", "Rh", "Rh", "Rh", "Rh", "Rh", "Rh", "Rh", "Rh", "Si", "Si", "Si", "Si", "Rh", "Rh", "Rh", "Rh", "Rh", "Rh", "Rh", "Rh"], "cartesian_positions_angstrom": [[6.411, 4.716, -12.395], [6.473, 1.035, -12.343], [2.818, 2.799, -12.241], [2.716, 6.547, -12.18], [5.152, 6.718, -11.892], [5.14, 2.824, -11.649], [0.262, 6.644, -11.056], [3.199, 0.806, -10.679], [1.356, 2.854, -10.273], [3.691, 5.26, -10.122], [3.749, 3.056, -9.75], [5.899, 6.239, -9.745], [1.232, 5.05, -9.688], [6.41, 3.987, -9.6], [5.99, 1.02, -9.59], [1.147, 0.658, -9.404], [3.936, 0.87, -8.812], [1.27, 2.362, -8.148], [6.289, 2.504, -8.113], [3.811, 2.256, -8.069], [3.774, 5.593, -8.006], [6.293, 5.396, -7.915], [1.253, 5.542, -7.901], [6.265, 7.22, -7.889], [1.264, 7.152, -7.848], [3.792, 7.258, -7.832], [0.021, 2.495, -7.283], [2.508, 2.442, -7.26], [5.052, 2.489, -7.206], [2.532, 5.179, -7.143], [5.02, 5.148, -7.136], [7.55, 5.152, -7.096], [7.537, 7.47, -7.066], [5.047, 7.463, -7.007], [2.517, 7.475, -7.019], [2.524, 3.792, -6.346], [5.019, 3.784, -6.317], [7.571, 3.792, -6.321], [7.55, 1.242, -6.275], [5.061, 1.244, -6.237], [2.512, 1.233, -6.246], [5.037, 6.281, -6.1], [7.539, 6.297, -6.104], [2.526, 6.292, -6.102], [1.268, 3.784, -5.404], [6.299, 3.78, -5.409], [3.769, 3.778, -5.403], [1.257, 1.252, -5.366], [6.304, 1.26, -5.352], [3.781, 1.266, -5.357], [6.291, 6.285, -5.263], [3.777, 6.284, -5.266], [1.256, 6.292, -5.274], [1.261, 2.516, -4.485], [6.295, 2.526, -4.476], [3.775, 2.522, -4.476], [6.296, 5.018, -4.444], [3.775, 5.02, -4.445], [1.26, 5.03, -4.446], [1.258, 0.004, -4.435], [6.297, 0.004, -4.424], [3.778, 0.008, -4.439], [0.0, 0.0, -3.561], [0.0, 2.518, -3.561], [0.0, 5.036, -3.561], [2.518, 0.0, -3.561], [2.518, 2.518, -3.561], [2.518, 5.036, -3.561], [5.036, 0.0, -3.561], [5.036, 2.518, -3.561], [5.036, 5.036, -3.561], [0.0, 1.259, -2.67], [0.0, 3.777, -2.67], [0.0, 6.294, -2.67], [2.518, 1.259, -2.67], [2.518, 3.777, -2.67], [2.518, 6.294, -2.67], [5.036, 1.259, -2.67], [5.036, 3.777, -2.67], [5.036, 6.294, -2.67], [1.259, 6.294, -1.78], [1.259, 1.259, -1.78], [1.259, 3.777, -1.78], [3.777, 6.294, -1.78], [3.777, 1.259, -1.78], [3.777, 3.777, -1.78], [6.294, 6.294, -1.78], [6.294, 1.259, -1.78], [6.294, 3.777, -1.78], [1.259, 7.553, -0.89], [1.259, 2.518, -0.89], [1.259, 5.036, -0.89], [3.777, 7.553, -0.89], [3.777, 2.518, -0.89], [3.777, 5.036, -0.89], [6.294, 7.553, -0.89], [6.294, 2.518, -0.89], [6.294, 5.036, -0.89], [2.518, 5.036, 0.0], [2.518, 0.0, 0.0], [2.518, 2.518, 0.0], [5.036, 5.036, 0.0], [5.036, 0.0, 0.0], [5.036, 2.518, 0.0], [7.553, 5.036, 0.0], [7.553, 0.0, 0.0], [7.553, 2.518, 0.0], [2.518, 6.294, 0.89], [2.518, 1.259, 0.89], [2.518, 3.777, 0.89], [5.036, 6.294, 0.89], [5.036, 1.259, 0.89], [5.036, 3.777, 0.89], [7.553, 6.294, 0.89], [7.553, 1.259, 0.89], [7.553, 3.777, 0.89], [3.777, 3.777, 1.78], [3.777, 6.294, 1.78], [3.777, 1.259, 1.78], [6.294, 3.777, 1.78], [6.294, 6.294, 1.78], [6.294, 1.259, 1.78], [1.259, 3.777, 1.78], [1.259, 6.294, 1.78], [1.259, 1.259, 1.78], [3.777, 5.036, 2.67], [3.777, 7.553, 2.67], [3.777, 2.518, 2.67], [6.294, 5.036, 2.67], [6.294, 7.553, 2.67], [6.294, 2.518, 2.67], [1.259, 5.036, 2.67], [1.259, 7.553, 2.67], [1.259, 2.518, 2.67], [5.036, 2.518, 3.561], [5.036, 5.036, 3.561], [5.036, 0.0, 3.561], [7.553, 2.518, 3.561], [7.553, 5.036, 3.561], [7.553, 0.0, 3.561], [2.518, 2.518, 3.561], [2.518, 5.036, 3.561], [2.518, 0.0, 3.561], [-0.004, 3.766, 4.436], [5.03, 3.764, 4.432], [2.519, 3.763, 4.433], [2.512, 6.314, 4.442], [5.032, 6.317, 4.444], [7.545, 6.311, 4.443], [2.52, 1.248, 4.474], [5.039, 1.252, 4.47], [0.001, 1.254, 4.47], [6.288, 3.765, 5.315], [1.259, 3.765, 5.313], [3.773, 3.768, 5.313], [6.292, 6.318, 5.328], [3.772, 6.319, 5.329], [1.25, 6.311, 5.329], [3.778, 1.251, 5.379], [6.297, 1.251, 5.374], [1.259, 1.254, 5.376], [3.771, 5.047, 6.142], [6.288, 5.05, 6.142], [1.256, 5.037, 6.147], [6.289, 2.514, 6.249], [1.263, 2.515, 6.253], [3.769, 2.518, 6.249], [3.768, 7.55, 6.298], [6.306, 7.547, 6.296], [1.249, 7.55, 6.302], [7.537, 5.036, 6.98], [5.028, 5.049, 6.985], [2.527, 5.032, 6.989], [0.014, 2.538, 7.133], [5.01, 2.531, 7.132], [2.522, 2.536, 7.173], [2.5, 7.538, 7.214], [7.546, 7.533, 7.238], [5.051, 7.537, 7.213], [5.017, 3.865, 7.895], [7.552, 3.854, 7.9], [2.522, 3.864, 7.959], [2.513, 6.178, 7.99], [7.536, 6.152, 8.024], [5.056, 6.176, 8.026], [5.021, 1.284, 8.103], [0.012, 1.33, 8.152], [2.503, 1.283, 8.178], [6.276, 4.07, 8.712], [1.247, 4.178, 8.743], [3.798, 4.112, 8.78], [1.253, 5.786, 8.788], [3.781, 5.924, 8.801], [6.296, 5.733, 8.892], [6.263, 1.519, 8.969], [3.785, 1.277, 9.013], [1.254, 1.41, 9.037], [6.127, 2.912, 9.701], [1.363, 3.124, 10.296], [4.077, 2.762, 10.486], [3.649, 7.337, 10.493], [1.272, 6.285, 10.572], [4.17, 5.092, 10.634], [6.327, 0.717, 10.644], [6.374, 6.066, 11.009], [1.164, 0.931, 11.161], [6.871, 2.974, 11.571], [2.251, 4.694, 11.946], [4.931, 0.955, 12.536], [4.916, 4.615, 12.785], [7.352, 4.793, 13.067], [7.254, 0.981, 13.132], [3.594, 2.744, 13.225], [3.659, 6.618, 13.279], [1.241, 2.769, 13.59], [1.18, 6.693, 13.441], [5.997, 2.748, 14.415], [5.982, 6.632, 14.309], [2.983, 4.719, 14.718], [3.069, 0.92, 14.681], [0.213, 4.723, 15.369], [0.252, 0.906, 15.435], [5.36, 4.704, 15.782], [5.374, 0.921, 15.83], [1.574, 2.827, 16.001], [1.626, 6.583, 15.915], [3.99, 2.823, 16.388], [4.023, 6.587, 16.392], [6.837, 2.828, 17.132], [6.846, 6.571, 17.137], [2.191, 4.721, 17.425], [2.2, 0.911, 17.428], [5.013, 4.707, 18.171], [5.045, 0.916, 18.177], [7.412, 4.71, 18.647], [7.466, 0.914, 18.557], [3.664, 2.82, 18.734], [3.675, 6.59, 18.778], [1.232, 2.834, 19.128], [1.268, 6.57, 19.191], [5.974, 2.82, 19.877], [6.054, 6.576, 19.845], [3.056, 4.663, 20.252], [3.04, 0.992, 20.146], [0.304, 4.601, 21.126], [0.244, 0.972, 20.97]]}, "structure_relaxed_in_r2scan": {"lattice_angstrom": [[7.553, 0.0, 0.0], [0.0, 7.553, 0.0], [-1.147, -0.106, 33.725]], "species": ["Si", "Si", "Si", "Si", "Rh", "Rh", "Rh", "Rh", "Rh", "Rh", "Si", "Si", "Si", "Rh", "Rh", "Si", "C", "C", "C", "C", "C", "C", "C", "C", "C", "C", "C", "C", "C", "C", "C", "C", "C", "C", "C", "C", "C", "C", "C", "C", "C", "C", "C", "C", "C", "C", "C", "C", "C", "C", "C", "C", "C", "C", "C", "C", "C", "C", "C", "C", "C", "C", "C", "C", "C", "C", "C", "C", "C", "C", "C", "C", "C", "C", "C", "C", "C", "C", "C", "C", "C", "C", "C", "C", "C", "C", "C", "C", "C", "C", "C", "C", "C", "C", "C", "C", "C", "C", "C", "C", "C", "C", "C", "C", "C", "C", "C", "C", "C", "C", "C", "C", "C", "C", "C", "C", "C", "C", "C", "C", "C", "C", "C", "C", "C", "C", "C", "C", "C", "C", "C", "C", "C", "C", "C", "C", "C", "C", "C", "C", "C", "C", "C", "C", "C", "C", "C", "C", "C", "C", "C", "C", "C", "C", "C", "C", "C", "C", "C", "C", "C", "C", "C", "C", "C", "C", "C", "C", "C", "C", "C", "C", "C", "C", "C", "C", "C", "C", "C", "C", "C", "C", "C", "C", "C", "C", "C", "C", "C", "C", "C", "C", "C", "C", "C", "C", "C", "C", "Si", "Rh", "Rh", "Si", "Si", "Si", "Rh", "Rh", "Rh", "Rh", "Rh", "Rh", "Si", "Si", "Si", "Si", "Rh", "Rh", "Rh", "Rh", "Rh", "Rh", "Rh", "Rh", "Si", "Si", "Si", "Si", "Rh", "Rh", "Rh", "Rh", "Rh", "Rh", "Rh", "Rh", "Si", "Si", "Si", "Si", "Rh", "Rh", "Rh", "Rh", "Rh", "Rh", "Rh", "Rh"], "cartesian_positions_angstrom": [[6.47, 4.773, -12.487], [6.53, 1.076, -12.258], [2.847, 2.844, -12.271], [2.758, 6.612, -12.189], [5.208, 6.714, -11.905], [5.169, 2.898, -11.704], [0.359, 6.69, -11.07], [3.258, 0.884, -10.69], [1.335, 2.852, -10.346], [3.716, 5.353, -10.123], [3.733, 3.168, -9.733], [6.0, 6.228, -9.705], [1.274, 5.036, -9.698], [6.365, 3.927, -9.621], [6.055, 1.018, -9.614], [1.121, 0.745, -9.343], [3.959, 0.881, -8.828], [1.258, 2.332, -8.136], [6.291, 2.503, -8.103], [3.805, 2.271, -8.085], [3.768, 5.594, -8.01], [6.294, 5.342, -7.928], [1.255, 5.537, -7.91], [6.271, 7.289, -7.9], [1.263, 7.153, -7.856], [3.791, 7.276, -7.845], [0.009, 2.506, -7.266], [2.511, 2.454, -7.258], [5.05, 2.494, -7.211], [2.527, 5.169, -7.147], [5.02, 5.148, -7.148], [7.554, 5.146, -7.11], [7.542, 7.472, -7.066], [5.048, 7.477, -7.018], [2.514, 7.484, -7.027], [2.524, 3.791, -6.351], [5.015, 3.796, -6.32], [7.561, 3.797, -6.322], [7.551, 1.244, -6.27], [5.053, 1.25, -6.24], [2.505, 1.24, -6.253], [5.039, 6.285, -6.114], [7.535, 6.295, -6.112], [2.528, 6.294, -6.112], [1.263, 3.781, -5.409], [6.293, 3.783, -5.401], [3.768, 3.78, -5.403], [1.255, 1.259, -5.362], [6.301, 1.263, -5.356], [3.776, 1.264, -5.356], [6.29, 6.286, -5.268], [3.779, 6.288, -5.269], [1.258, 6.292, -5.276], [1.259, 2.522, -4.479], [6.296, 2.524, -4.475], [3.775, 2.523, -4.474], [6.294, 5.023, -4.442], [3.775, 5.023, -4.443], [1.259, 5.026, -4.448], [1.256, 0.006, -4.435], [6.296, 0.007, -4.432], [3.779, 0.007, -4.434], [0.0, 0.0, -3.561], [0.0, 2.518, -3.561], [0.0, 5.036, -3.561], [2.518, 0.0, -3.561], [2.518, 2.518, -3.561], [2.518, 5.036, -3.561], [5.036, 0.0, -3.561], [5.036, 2.518, -3.561], [5.036, 5.036, -3.561], [0.0, 1.259, -2.67], [0.0, 3.777, -2.67], [0.0, 6.294, -2.67], [2.518, 1.259, -2.67], [2.518, 3.777, -2.67], [2.518, 6.294, -2.67], [5.036, 1.259, -2.67], [5.036, 3.777, -2.67], [5.036, 6.294, -2.67], [1.259, 6.294, -1.78], [1.259, 1.259, -1.78], [1.259, 3.777, -1.78], [3.777, 6.294, -1.78], [3.777, 1.259, -1.78], [3.777, 3.777, -1.78], [6.294, 6.294, -1.78], [6.294, 1.259, -1.78], [6.294, 3.777, -1.78], [1.259, 7.553, -0.89], [1.259, 2.518, -0.89], [1.259, 5.036, -0.89], [3.777, 7.553, -0.89], [3.777, 2.518, -0.89], [3.777, 5.036, -0.89], [6.294, 7.553, -0.89], [6.294, 2.518, -0.89], [6.294, 5.036, -0.89], [2.518, 5.036, 0.0], [2.518, 0.0, 0.0], [2.518, 2.518, 0.0], [5.036, 5.036, 0.0], [5.036, 0.0, 0.0], [5.036, 2.518, 0.0], [7.553, 5.036, 0.0], [7.553, 0.0, 0.0], [7.553, 2.518, 0.0], [2.518, 6.294, 0.89], [2.518, 1.259, 0.89], [2.518, 3.777, 0.89], [5.036, 6.294, 0.89], [5.036, 1.259, 0.89], [5.036, 3.777, 0.89], [7.553, 6.294, 0.89], [7.553, 1.259, 0.89], [7.553, 3.777, 0.89], [3.777, 3.777, 1.78], [3.777, 6.294, 1.78], [3.777, 1.259, 1.78], [6.294, 3.777, 1.78], [6.294, 6.294, 1.78], [6.294, 1.259, 1.78], [1.259, 3.777, 1.78], [1.259, 6.294, 1.78], [1.259, 1.259, 1.78], [3.777, 5.036, 2.67], [3.777, 7.553, 2.67], [3.777, 2.518, 2.67], [6.294, 5.036, 2.67], [6.294, 7.553, 2.67], [6.294, 2.518, 2.67], [1.259, 5.036, 2.67], [1.259, 7.553, 2.67], [1.259, 2.518, 2.67], [5.036, 2.518, 3.561], [5.036, 5.036, 3.561], [5.036, 0.0, 3.561], [7.553, 2.518, 3.561], [7.553, 5.036, 3.561], [7.553, 0.0, 3.561], [2.518, 2.518, 3.561], [2.518, 5.036, 3.561], [2.518, 0.0, 3.561], [-0.0, 3.765, 4.438], [5.036, 3.764, 4.436], [2.52, 3.766, 4.436], [2.516, 6.314, 4.448], [5.038, 6.314, 4.445], [7.554, 6.312, 4.446], [2.518, 1.25, 4.473], [5.039, 1.252, 4.471], [-0.004, 1.253, 4.473], [6.292, 3.766, 5.317], [1.263, 3.765, 5.316], [3.776, 3.766, 5.314], [6.297, 6.316, 5.333], [3.778, 6.315, 5.327], [1.258, 6.311, 5.337], [3.778, 1.249, 5.375], [6.295, 1.249, 5.381], [1.257, 1.254, 5.377], [3.78, 5.045, 6.147], [6.292, 5.043, 6.15], [1.263, 5.036, 6.156], [6.292, 2.515, 6.25], [1.268, 2.519, 6.255], [3.77, 2.514, 6.247], [3.776, 7.546, 6.298], [6.301, 7.548, 6.308], [1.26, 7.551, 6.305], [7.544, 5.035, 6.992], [5.031, 5.044, 6.996], [2.537, 5.036, 6.998], [0.015, 2.54, 7.14], [5.015, 2.527, 7.135], [2.524, 2.533, 7.164], [2.511, 7.532, 7.22], [7.553, 7.537, 7.244], [5.051, 7.533, 7.217], [5.025, 3.855, 7.905], [7.558, 3.849, 7.913], [2.528, 3.858, 7.953], [2.519, 6.182, 8.0], [7.543, 6.157, 8.033], [5.055, 6.179, 8.036], [5.025, 1.282, 8.107], [0.005, 1.326, 8.146], [2.509, 1.273, 8.165], [6.282, 4.056, 8.731], [1.254, 4.18, 8.743], [3.8, 4.055, 8.784], [1.262, 5.794, 8.796], [3.78, 5.971, 8.814], [6.304, 5.732, 8.899], [6.268, 1.51, 8.979], [3.784, 1.277, 8.997], [1.256, 1.447, 9.028], [6.112, 2.901, 9.717], [1.397, 3.046, 10.237], [4.019, 2.767, 10.503], [3.698, 7.401, 10.511], [1.245, 6.3, 10.583], [4.082, 5.106, 10.599], [6.344, 0.61, 10.625], [6.359, 5.978, 11.013], [1.184, 0.933, 11.23], [6.816, 2.902, 11.578], [2.168, 4.654, 11.96], [4.907, 0.883, 12.588], [4.869, 4.62, 12.801], [7.319, 4.726, 13.077], [7.227, 0.942, 13.159], [3.544, 2.704, 13.139], [3.606, 6.564, 13.375], [1.201, 2.727, 13.631], [1.132, 6.642, 13.523], [5.948, 2.717, 14.411], [5.945, 6.604, 14.376], [2.919, 4.655, 14.727], [3.035, 0.902, 14.703], [0.145, 4.674, 15.391], [0.208, 0.884, 15.472], [5.298, 4.672, 15.797], [5.337, 0.894, 15.856], [1.522, 2.796, 16.038], [1.574, 6.542, 15.938], [3.934, 2.796, 16.414], [3.951, 6.548, 16.41], [6.772, 2.794, 17.153], [6.793, 6.536, 17.156], [2.138, 4.696, 17.457], [2.158, 0.885, 17.46], [4.98, 4.685, 18.2], [4.997, 0.884, 18.197], [7.357, 4.69, 18.672], [7.41, 0.884, 18.572], [3.593, 2.785, 18.755], [3.631, 6.56, 18.812], [1.17, 2.795, 19.14], [1.231, 6.558, 19.221], [5.894, 2.777, 19.909], [6.007, 6.578, 19.887], [2.986, 4.628, 20.236], [2.984, 0.958, 20.201], [0.243, 4.592, 21.086], [0.176, 0.952, 20.977]]}}], "notes_on_the_results": {"notes": ["the search could add or remove atoms at the chemical potentials given, as if from a reservoir, and the interface energy includes what that gained; had the two crystals been their only source, with pure elements left over, the same cells would give 5.00 J/m², or less if those elements reacted in turn"]}, "run_times": ["structure search with the learned potential PET-MAD (246 atoms): 1,598 s on 16 vCPUs (AMD EPYC).", "r²SCAN relaxation in our DFT code (246 atoms): 651 s on 16 vCPUs (AMD EPYC).", "r²SCAN single point in our DFT code (246 atoms): 909 s on 16 vCPUs (AMD EPYC)."]}